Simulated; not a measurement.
{"formula": "Ti2Ta4Si3C3", "space_group": "C2/c", "property": "orbital make-up of the electronic states", "method": {"name": "r²SCAN, with Löwdin's projections of the states", "program": "our DFT code", "known_error": "In our tests on 61 crystals, our DFT code and VASP agreed within 0.05 eV on a centre and 1 point on a share nine times in ten, but another choice of orbitals often changes a share by 10 to 60% of itself, and typically moves a centre by 0.1 eV, or by 0.3 for an early metal's d and 0.7 for a metal's p."}, "notes": ["Our DFT code projects the states on free atoms' orbitals, made orthogonal by Löwdin's method, and our own script averages over energy, so counts and shares are approximate.", "A shell's centre is the mean energy of the middle 80% of its filled states, over all its element's atoms, and its marks are the means around their 10% and 90% points. Its count includes its share of the bonds, so a formally empty shell has one too.", "Energies are from the Fermi level, and states are counted down to −17 eV. A shell may have gaps between its marks, so its centre is a mean and needn't be a level. Weight in a distant band can pull a mark far out, and the centre too.", "Densities of states are of both spins, and are converged to about 5%, except beside narrow peaks and in dips. Those at the Fermi level are averaged over about 0.1 eV, so beside a steep edge they take in its tail.", "The rest of the states lies in shells that aren't named, such as most elements' outer s, or in no orbital, as between the atoms. Most metals' empty p shells aren't projected on, so their neighbours' counts and shares take in part of that weight.", "These states are calculated without spin–orbit coupling, which would split Ta 5d."], "values": {"filled_shells": {"Ti 3d": {"electrons_per_atom": 2.9, "centre_eV": -2.96, "lower_mark_eV": -7.4, "upper_mark_eV": -0.5}, "Ta 5d": {"electrons_per_atom": 4.0, "centre_eV": -3.79, "lower_mark_eV": null, "upper_mark_eV": -0.8}, "Si 3p": {"electrons_per_atom": 2.8, "centre_eV": -3.74, "lower_mark_eV": -7.6, "upper_mark_eV": -1.5}, "C 2p": {"electrons_per_atom": 3.3, "centre_eV": -4.73, "lower_mark_eV": -6.5, "upper_mark_eV": -3.1}}, "states_at_the_fermi_level_per_eV_per_atom": 0.45, "mean_states_per_eV_per_atom_in_ranges_from_the_fermi_level": {"−1.5 to 0 eV": 0.33, "−0.3 to 0 eV": 0.4, "0 to 0.3 eV": 0.4, "0 to 1.5 eV": 0.47}, "shares_at_the_fermi_level_percent": {"Ta 5d": 47, "Ti 3d": 30, "Si 3p": 15, "C 2p": 4, "the rest": 4}, "states_at_the_fermi_level_per_eV_per_atom_of_its_element": {"Ti 3d": 0.81, "Ta 5d": 0.64, "Si 3p": 0.27, "C 2p": 0.065}}, "structure": {"cell": {"a": 9.364, "b": 5.43, "c": 12.975, "beta": 103.93}, "sites": [["Ti", "8f", 0.0517, 0.0827, 0.9071], ["Ta", "8f", 0.1157, 0.4151, 0.0972], ["Ta", "8f", 0.2184, 0.4171, 0.4027], ["Si", "4e", 0, 0.6004, 0.25], ["Si", "8f", 0.1583, 0.0757, 0.2502], ["C", "4c", 0.25, 0.25, 0], ["C", "8f", 0.0828, 0.2482, 0.5]], "relaxed_in": "r²SCAN", "starting_structure": "a calculated one from the Open Quantum Materials Database"}, "ground_state": {"method": "r²SCAN", "program": "our DFT code", "energy_above_hull_meV_per_atom": 77, "magnetic_order": "none"}, "notes_on_the_results": {"notes": ["Part of Ta 5d lies far down, among the s bands, which pull its lower mark down to −8.9 eV, so that isn't given as a value.", "Within 1.5 eV of the Fermi level the density of states, per eV and atom and averaged over about 0.1 eV, is highest (0.60) at the upper end of that range. Within 1.5 eV of the Fermi level it is lowest (0.26) at −1.05 eV."]}, "run_times": {"this_property": ["Our DFT code, r²SCAN single point with density of states (24 atoms, 192 k-points, 1,176-point k-mesh for the density of states): 2.7 min on 16 vCPUs (Intel Xeon)."]}}